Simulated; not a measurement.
{"formula": "AgZnF3", "space_group": "Pm-3m", "property": "Bader charges", "method": {"name": "r²SCAN, with Bader's analysis of the density", "program": "our DFT code", "known_error": "In our tests on over 100 crystals, our DFT code's and VASP's mean charges of an element differed by 0.01 e in the median, and by about 0.3 e at most, in perchlorates, where our DFT code's match a calculation with all the electrons."}, "notes": ["A Bader charge is not an oxidation state: in a salt it's usually smaller, and in an alloy it also counts how the atoms share the space.", "Our own script averages the atoms' charges, and gives any maximum of the density on a bond between two like atoms of a non-metal or metalloid to those atoms.", "The remaining notes are on the crystal's structure and ground state.", "A real form can lie above another if it is made at high pressure or temperature. DFT can also misrank two forms, as r²SCAN puts rutile above anatase, and hcp Co above bcc.", "r²SCAN puts Cu's and Ag's filled d levels too high, so such a compound's gap is typically 1 to 2 eV too narrow, and can close."], "values": {"mean_charges_e": {"Ag": 0.82, "Zn": 1.52, "F": -0.78}, "mean_basin_volumes_Å3": {"Ag": 19.1, "Zn": 7.9, "F": 12.1}}, "structure": {"cell": {"a": 3.984}, "sites": [["Ag", "1a", 0, 0, 0], ["Zn", "1b", 0.5, 0.5, 0.5], ["F", "3c", 0, 0.5, 0.5]], "relaxed_in": "r²SCAN", "starting_structure": "a calculated one from the Materials Project"}, "ground_state": {"method": "r²SCAN", "program": "our DFT code", "energy_above_hull_meV_per_atom": 33, "magnetic_order": "none"}, "notes_on_the_results": {"notes": ["The remaining notes are on the crystal's structure and ground state.", "The crystal lies 33 meV per atom above another structure of this formula, one built by analogy in space group R-3c."]}, "run_times": {"this_property": ["Our DFT code, r²SCAN single point with Bader charges (5 atoms, 686 k-points): 3 s on 4 vCPUs (AMD EPYC)."]}}